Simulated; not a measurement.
{"formula": "MgZn7Se8", "space_group": "F-43m", "property": "point defect", "of": {"defect": "Ta on Mg's site"}, "method": {"name": "DD-RSH-CAM supercell at one k-point, with the atoms relaxed from where r²SCAN left them after a search in PBEsol, and corrected for its size, with r²SCAN's changes of energy in a larger supercell of 128 atoms", "program": "VASP 6.6.1, with our DFT code for the band gap and the permittivities, and pydefect 0.10.1 for the correction", "known_error": "Only four levels of V to Ni in semiconductors were checked, which were 0.5 eV from measured ones on average and up to 1.2; those tests had no larger supercell, no relaxation in the hybrid and no 4d or 5d guest. This method failed a later check on impurities of many sorts, though it would have passed without the cases in Ge. It missed 6 of 24 measured levels, and we allowed at most a fifth. With each missed one put at a band edge, it was off by 19% of the gap on average, and a guess of mid-gap by 28%. That leaves out 82 more, which it hadn't settled or hadn't been run for. Of the 17 in hosts other than Ge it missed 3, and was off by 14%, against that guess's 25%."}, "notes": ["Where Ta has a partly filled d or f shell, its levels are less sure, since its starting structures and spins come from semilocal functionals, and a hybrid too can misplace such a shell.", "Each charge's spin was chosen at a k-point that splits degenerate levels, and in PBEsol unless another came close there, so a higher one may be the true one. Only the nearest neighbours are listed, so longer bonds may be left out.", "Spin–orbit coupling is left out, though it is strong in the 5d shell of Ta, so any level or spin that involves that shell is less sure.", "The remaining notes are on the crystal's structure and ground state.", "The gap in r²SCAN is typically 20 to 30% too narrow, by our tests."], "caution": "Some of these results are doubtful; see the notes after them.", "values": {"host_band_gap_eV": 3.17, "stable_charges": [3, 2, 1, 0], "transition_levels": [{"charges": "+3/+2", "above_valence_band_eV": 0.46, "below_conduction_band_eV": 2.71}, {"charges": "+2/+1", "above_valence_band_eV": 1.07, "below_conduction_band_eV": 2.1}, {"charges": "+1/0", "above_valence_band_eV": null, "below_conduction_band_eV": null}], "capture_of_a_carrier": {"charge_before": 2, "captures": "electron", "zero_phonon_line_eV": 2.1, "relaxation_energy_eV": 0.3, "mean_phonon_energy_meV": 29, "huang_rhys_factor": 10.3, "classical_barrier_to_nonradiative_capture_eV": 2.75, "emission_peak_if_radiative_eV": 1.8, "emission_width_at_300_K_eV": 0.31}}, "structure": {"cell": {"a": 11.402}, "sites": [["Mg", "4a", 0, 0, 0], ["Zn", "4b", 0.5, 0.5, 0.5], ["Zn", "24g", 0, 0.25, 0.25], ["Se", "16e", 0.128, 0.128, 0.128], ["Se", "16e", 0.6251, 0.6251, 0.6251]], "relaxed_in": "r²SCAN", "starting_structure": "an ordered model of a disordered alloy, made by putting other elements into a structure from the Materials Project or the Crystallography Open Database and relaxing it with the learned potential PET-OMat"}, "ground_state": {"method": "r²SCAN", "program": "our DFT code", "energy_above_hull_meV_per_atom": 9, "magnetic_order": "none"}, "notes_on_the_results": {"notes": ["Charges from +3 to −3 were calculated, in a supercell of 64 atoms whose images lie 11.4 Å apart. There, at one mean-value k-point, away from Γ, VASP relaxed 31 defect structures with PBEsol, and then, with r²SCAN, the best at each charge that the defect held. A relaxation stops, often at its first step in the second functional, once it is predicted to gain under 4 meV more in the first or 8 meV in the second, and that gain is counted. One that runs out of steps may have up to 50 meV left. The size correction (after Kumagai and Oba) uses a static permittivity of 9.1.", "VASP then relaxed the perfect cell and eight of the defect's structures in DD-RSH-CAM, on the same lattice. The perfect cell's atoms moved by up to 0.01 Å, which gained 0.02 eV, and the defect's structures were given the same moves beforehand. The valence-band top is the perfect cell's highest level, moved by r²SCAN's step from its k-point to the true top, and the gap of 3.2 eV is DD-RSH-CAM's by our DFT code. DD-RSH-CAM's share of exact exchange falls from 100% at short range to 16% at long range, which is the inverse of the crystal's electronic permittivity, and is half way between at 0.4 Å.", "A carrier that is widely spread in r²SCAN isn't shown to be localised in the hybrid. In so small a cell its exchange with itself and the size correction then make its level too deep, so that isn't settled.", "With r²SCAN, VASP also relaxed the states that are stable or nearly so in a larger supercell, of 128 atoms whose images lie 16.1 Å apart, and corrected them likewise. That changed their energies by +0.16 eV at +3, +0.08 eV at +2, +0.03 eV at +1 and +0.08 eV at 0. DD-RSH-CAM wasn't run in that cell, and its energies at those charges are given the same changes.", "As the Fermi level rises through the gap, the defect's charge goes from +3 to +2, then +1, then 0. (+3/+2) lies 0.46 eV above the valence-band top and 2.71 eV below the conduction-band bottom. (+2/+1) lies 1.07 eV above the valence-band top and 2.10 eV below the conduction-band bottom. (+1/0) isn't settled, and came out 2.99 eV above the valence-band top and 0.17 eV below the conduction-band bottom. No negative state was found to be stable in the gap.", "Counting from the valence-band top, the study from r²SCAN's energies, in HSE06's gap of 2.5 eV, has (+3/+2) at 0.59 eV; (+2/+1) at 1.01 eV; (+1/0) not settled. That puts (+3/+2) 1.90 eV and (+2/+1) 1.48 eV below HSE06's conduction-band bottom.", "At a charge of +3, it has 4 Se at 2.39 Å, where Mg had 4 Se at 2.51 Å. At a charge of +2, with one unpaired electron and 86% of the atoms' spin on one Ta, it has 4 Se at 2.44 Å, where Mg had 4 Se at 2.51 Å. At a charge of +1, with two unpaired electrons and 88% of the atoms' spin on one Ta, it has 4 Se at 2.50 Å, where Mg had 4 Se at 2.51 Å. At a charge of 0, with three unpaired electrons and 85% of the atoms' spin on one Ta, it has 4 Se at 2.49 to 2.56 Å, where Mg had 4 Se at 2.51 Å, and lies 0.3 Å off the site.", "The defect's own relaxation in DD-RSH-CAM gained 0.19 eV at +3, 0.09 eV at +2, 0.04 eV at +1, 0.05 eV at 0, 0.25 eV at −1, 0.18 eV at −2 and 0.27 eV at −3.", "At a charge of +2 the defect can capture an electron from the conduction-band bottom, which frees 2.10 eV. The atoms then move, by 1.6 amu^½ Å in mass-weighted distance, and give 0.30 eV to phonons, so the emission peaks at 1.80 eV. Of that relaxation, 0.09 eV is the correction for the cell's size, mostly for the ions' polarisation beyond it. The motion and its forces are only those within the cell. By the forces that set off that motion, the phonons' mean energy is 29 meV, and so the Huang–Rhys factor is 10. That makes the band 0.22 eV wide at half its height in the cold, and 0.31 eV at 300 K. The two states' parabolas cross 2.7 eV up, which is the classical barrier to capture without light. Any error in DD-RSH-CAM's gap passes into these energies. Stiff modes rule the phonons' mean energy, so the Huang–Rhys factor is a lower bound. This isn't the light of a transition within Ta's own d or f shells, which wasn't calculated. This hybrid's light wasn't checked against measurement.", "The functionals r²SCAN, HSE06 and DD-RSH-CAM agree that this defect can turn positive (a donor level), and that it is stable at a charge of +3, +2, +1 and 0. A level counts here however deep it is, and needn't dope the crystal. Further charges may be stable in r²SCAN and HSE06. Of the levels that can be compared, (+3/+2) differs most: r²SCAN, HSE06 and DD-RSH-CAM put it 24%, 16% and 15% of the way up their gaps, and differ by 9% of the gap. Levels that aren't settled in r²SCAN, HSE06 or DD-RSH-CAM are left out of this comparison, and the functionals may differ more on those. These results aren't independent: each hybrid starts from r²SCAN's structures and spins and tries no other charge, and r²SCAN takes HSE06's band edges.", "Across a series of dopants on Mg's site in this crystal, r²SCAN and HSE06 agree on the trend of the levels that both give as values. Among 6 dopants, 12 pairs of those levels have the same charges and lie at least 5% of the gap apart in some functional, and both put 12 of these pairs in the same order. That leaves out any level that one of them doesn't settle, on which they may agree less. On whether a dopant can turn positive, negative, both or neither anywhere in the gap, they agree for 6 of the 6 whose stable charges both give. DD-RSH-CAM has too few of those levels to be compared."]}, "run_times": {"this_property": ["Our DFT code, r²SCAN DFPT permittivity and Born charges with their ground state (16 atoms, 4×4×4 k-mesh, further k-points of its own for the field's response): 29 s on 16 vCPUs (AMD EPYC).", "Our DFT code, RPA@r²SCAN dielectric matrix at one q-point with its ground state (16 atoms, 1 k-point, 1,546 empty bands, 150 eV screening cutoff): 25 s on 16 vCPUs (AMD EPYC).", "Our DFT code, DD-RSH-CAM single point (16 atoms, 3×3×3 k-mesh): 38 s on 16 vCPUs (AMD EPYC).", "Our DFT code, DD-RSH-CAM's screened stand-in single point with band energies (16 atoms, 3×3×3 k-mesh, bands at 1 k-point): 72 s on 16 vCPUs (AMD EPYC).", "Our DFT code, r²SCAN single point (16 atoms, 3×3×3 k-mesh): 11 s on 4 vCPUs (AMD EPYC).", "Our DFT code, HSE06 single point with band energies (16 atoms, 3×3×3 k-mesh, bands at 1 k-point): 47 s on 16 vCPUs (AMD EPYC).", "Our DFT code, r²SCAN single point with band energies (16 atoms, 4×4×4 k-mesh, bands at 4 k-points): 15 s on 4 vCPUs (AMD EPYC).", "Our DFT code, r²SCAN DFPT Γ-point phonons, permittivity and Born charges with their ground state (16 atoms, 4×4×4 k-mesh, further k-points of its own for the field's response): 81 s on 16 vCPUs (AMD EPYC).", "pydefect, finite-size charge corrections, 45 runs: 1 to 3 s each on 4 vCPUs, summing to 1.8 min.", "Its runs, timed or not, include those on the perfect crystal, and the semilocal search for the defect's structures."]}}